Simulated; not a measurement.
{"formula": "BaScO3", "space_group": "Pm-3m", "property": "surface energy and work function", "of": {"face": "(1 1 0)", "termination": "half a plane of O, with BaScO at 1.48 Å beneath it as cut"}, "method": {"name": "r²SCAN on a slab", "program": "dft", "known_error": "In our r²SCAN tests on four faces of Fe and Ni, work functions were 0.25 to 1.0 eV too low, and Fe's mean surface energy matched measurement; other magnets' are untested."}, "notes": ["The slab was started in the crystal's magnetic order, and no other was tried at the face.", "The surface stress is rough: in our test on one face of a metal, it went from 0.8 to 1.9 N/m with the mesh and the thickness.", "The moments are sizes, for each element's outermost atoms, however deep those lie. Each is within a sphere whose radius is about 0.4 of its atom's shortest bond, so a change in that bond at the face changes the value by that alone.", "The cut leaves half of one plane on each side, and a face that ends in a whole plane can have very different values.", "The cut breaks 24.3 Ba–O (2.95 Å) and 8.1 Sc–O (2.09 Å) bonds per nm², for the two new faces together.", "The slab is bare and stoichiometric. A learned potential (PET-OMat) chose its cut and starting positions, from which r²SCAN relaxed it. A reconstruction may have been missed, and no other thickness was tried.", "The remaining notes are on the crystal's structure and ground state.", "r²SCAN can give a metal moments that are too large, or that the real one lacks, and can choose the wrong order."], "caution": "The crystal's structure or ground state is in some doubt; see the notes after the results.", "structure": {"cell": {"a": 4.177}, "sites": [["Ba", "1a", 0, 0, 0], ["Sc", "1b", 0.5, 0.5, 0.5], ["O", "3c", 0, 0.5, 0.5]], "relaxed_in": "r²SCAN", "starting_structure": "a calculated one from the Materials Project", "slab": {"atoms": 20, "thickness_A": 11.8, "surface_cell": {"a": 4.18, "b": 5.91, "gamma": 90.0}}}, "values": {"surface_energy_J_per_m2": 0.87, "work_function_eV": 5.69, "tensile_surface_stress_averaged_over_directions_N_per_m": -0.1, "outer_atoms_move_out_from_slab_middle_A": {"O": -0.45}, "moment_within_spheres_of_topmost_atoms_μB": {"O": 0.76}, "their_moment_within_spheres_in_the_crystal_μB": {"O": 0.34}}, "ground_state": {"method": "r²SCAN", "program": "dft", "energy_above_hull_meV_per_atom": 101, "magnetic_order": "ferromagnetic"}, "notes_on_the_results": {"notes": ["The remaining notes are on the crystal's structure and ground state.", "The crystal's carriers and moments are those of holes in its anions' p bands. A functional without exact exchange spreads such holes too far, and so can a hybrid on the same symmetric structure. A real crystal would probably trap them, on single anions or in bonds between two, and not be a magnetic metal."]}, "run_times": {"this_property": ["The learned potential PET-OMat, first guess at the structure, which DFT may not use (5 atoms): 7 s on 4 vCPUs (Intel Xeon).", "The learned potential PET-OMat, screening and relaxations of candidate slabs, 3 runs (at most 96 atoms): from 27 s (1 face) to 2.6 min (7 faces) on 16 vCPUs, summing to 4.0 min.", "r²SCAN relaxation in a fixed cell, 2 runs (spin-polarised, cell with vacuum): 21 s (15 atoms, 81 k-points, 5 steps) and 2.1 min (30 atoms, 35 k-points, 7 steps) on 16 vCPUs (AMD EPYC).", "r²SCAN single point, 2 runs (spin-polarised, cell with vacuum): 22 s (15 atoms, 169 k-points) and 2.6 min (30 atoms, 80 k-points) on 16 vCPUs (AMD EPYC).", "r²SCAN single point, 3 runs (5 atoms, spin-polarised): from 26 s (2,704 k-points) to 2.3 min (3,040 k-points) on 4 vCPUs (Intel Xeon 6975P-C), summing to 4.1 min.", "r²SCAN single point (20 atoms, 130 k-points, spin-polarised, cell with vacuum): 2.2 min on 16 vCPUs (Intel Xeon).", "r²SCAN relaxation in a fixed cell (20 atoms, 63 k-points, spin-polarised, cell with vacuum, 6 steps): 4.8 min on 4 vCPUs (Intel Xeon Platinum 8259CL).", "Together these used 3.7 vCPU-hours.", "These runs were for 3 cuts of its faces together."]}}